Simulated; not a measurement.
{"formula": "YRu4Sn6", "space_group": "I-42m", "property": "vacancy", "of": {"defect": "Y vacancy", "charge": 0}, "method": {"name": "r²SCAN supercell, relaxed in a fixed cell", "program": "dft", "known_error": "In 25 pure metals the vacancy's energy was 0.3 eV from the measured one on average and up to 1.1 eV off; no alloy or metallic compound was checked, and of magnetic compounds only two oxides, whose O vacancies were 0.3 and 0.9 eV too high."}, "notes": ["It is in a supercell of 55 atoms that repeats every 9.8 Å.", "In the compound the chemical potential of Y is at most its element's, and wherever it is lower, the vacancy costs less by as much.", "The values leave out spin–orbit coupling."], "structure": {"cell": {"a": 6.865, "c": 9.802}, "sites": [["Y", "2a", 0, 0, 0], ["Ru", "8i", 0.1743, 0.1743, 0.4227], ["Sn", "4c", 0, 0.5, 0], ["Sn", "8i", 0.1743, 0.1743, 0.7063]], "relaxed_in": "r²SCAN", "starting_structure": "a calculated one from the Materials Project"}, "values": {"formation_energy_with_its_atom_put_in_its_element_eV": 4.24, "the_same_with_no_atom_moved_eV": 4.54, "element_as": "hcp Y (space group P6_3/mmc, ferromagnetic in r²SCAN, unlike the real metal; the moments lower that metal by about 40 meV per Y atom)", "change_of_net_moment_muB": 0.0}, "ground_state": {"method": "r²SCAN", "program": "dft", "energy_above_hull_meV_per_atom": 0, "magnetic_order": "none"}, "notes_on_the_results": {"notes": ["Relaxing moves the nearest atoms: 4 Ru by 0.14 Å outwards; 12 Sn by between 0.15 Å inwards and 0.01 Å outwards.", "A learned potential (PET-OMat) gave DFT its first guess, and found no other low minimum by pushing the atoms around this vacancy."]}, "run_times": {"this_property": ["The learned potential PET-OMat, relaxations of a supercell with a vacancy (54 atoms, 1 defect position): 36 s on 16 vCPUs (AMD EPYC).", "r²SCAN relaxation in a fixed cell, 2 runs (3×3×3 k-mesh): 51 s (55 atoms, 5 steps) and 88 s (54 atoms, 6 steps) on 16 vCPUs (Intel Xeon).", "r²SCAN single point, 5 runs: from 39 s (54 atoms, 3×3×3 k-mesh) to 3.0 min (54 atoms, 160 k-points) on 16 vCPUs (Intel Xeon), summing to 10 min.", "r²SCAN single point (11 atoms, 135 k-points): 28 s on 4 vCPUs (Intel Xeon).", "Together these used 3.5 vCPU-hours.", "Its runs, timed or not, include those on the perfect crystal, but not any shared ones behind its element's energy."]}}